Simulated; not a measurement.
{"formula": "YAsS3", "space_group": "Ama2", "property": "orbital make-up of the electronic states", "method": {"name": "r²SCAN+rVV10, with Löwdin's projections of the states", "program": "our DFT code", "known_error": "In our tests on 61 crystals, our DFT code and VASP agreed within 0.05 eV on a centre and 1 point on a share nine times in ten, but another choice of orbitals often changes a share by 10 to 60% of itself, and typically moves a centre by 0.1 eV, or by 0.3 for an early metal's d and 0.7 for a metal's p."}, "notes": ["Our DFT code projects the states on free atoms' orbitals, made orthogonal by Löwdin's method, and our own script averages over energy, so counts and shares are approximate.", "A shell's centre is the mean energy of the middle 80% of its filled states, over all its element's atoms, and its marks are the means around their 10% and 90% points. Its count includes its share of the bonds, so a formally empty shell has one too.", "Energies are from the valence-band top, and states are counted down to −17 eV. A shell may have gaps between its marks, so its centre is a mean and needn't be a level. Weight in a distant band can pull a mark far out, and the centre too.", "The shares of the highest filled and the lowest empty state are means over any states that are degenerate with them. Those within 0.3 eV can differ, since a flatter band nearby can outweigh that state.", "The rest of the states lies in shells that aren't named, such as most elements' outer s, or in no orbital, as between the atoms. Most metals' empty p shells aren't projected on, so their neighbours' counts and shares take in part of that weight.", "The d shell of Y is wide enough to take in part of the neighbours' states, so its weight in the filled states can be too high.", "The remaining notes are on the crystal's structure and ground state.", "The gap in r²SCAN+rVV10 is typically 20 to 30% too narrow, by our tests."], "structure": {"cell": {"a": 10.147, "b": 7.558, "c": 7.006}, "sites": [["Y", "4a", 0, 0, 0], ["As", "4b", 0.25, 0.1793, 0.3726], ["S", "4b", 0.25, 0.3858, 0.6089], ["S", "8c", 0.0794, 0.2913, 0.2028]], "relaxed_in": "r²SCAN+rVV10", "starting_structure": "a calculated one from the Alexandria database"}, "values": {"filled_shells": {"Y 4d": {"electrons_per_atom": 1.6, "centre_eV": null, "lower_mark_eV": null, "upper_mark_eV": -1.2}, "As 4s": {"electrons_per_atom": 1.8, "centre_eV": -10.28, "lower_mark_eV": -14.7, "upper_mark_eV": -1.9}, "As 4p": {"electrons_per_atom": 2.7, "centre_eV": null, "lower_mark_eV": null, "upper_mark_eV": -1.2}, "S 3p": {"electrons_per_atom": 4.6, "centre_eV": -2.51, "lower_mark_eV": -5.1, "upper_mark_eV": -0.9}}, "shares_within_0.3_eV_of_the_valence_band_top_percent": {"S 3p": 60, "As 4p": 21, "As 4s": 12, "Y 4d": 3, "the rest": 4}, "shares_within_0.3_eV_of_the_conduction_band_bottom_percent": {"As 4p": 41, "Y 4d": 20, "S 3p": 19, "As 4s": 6, "the rest": 14}, "shares_of_the_highest_filled_state_percent": {"S 3p": 61, "As 4p": 21, "As 4s": 12, "Y 4d": 2, "the rest": 3}, "shares_of_the_lowest_empty_state_percent": {"As 4p": 50, "S 3p": 18, "Y 4d": 13, "As 4s": 5, "the rest": 14}}, "ground_state": {"method": "r²SCAN+rVV10", "program": "our DFT code", "energy_above_hull_meV_per_atom": 82, "magnetic_order": "none"}, "notes_on_the_results": {"notes": ["Part of Y 4d lies far down, among the s bands, which pull its lower mark down to −12.3 eV, and can pull its centre too, which comes out at −3.75 eV, so neither is given as a value.", "Part of As 4p lies far down, among the s bands, which pull its lower mark down to −12.6 eV, and can pull its centre too, which comes out at −4.83 eV, so neither is given as a value."]}, "run_times": {"this_property": ["Our DFT code, r²SCAN+rVV10 single point with density of states (10 atoms, 75 k-points, 726-point k-mesh for the density of states): 27 s on 16 vCPUs (AMD EPYC)."]}}